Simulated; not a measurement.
{"formula": "Ta3CoAl2C", "space_group": "Fd-3m", "property": "relaxed structure and formation energy", "method": {"name": "r²SCAN", "program": "dft", "known_error": "On alloys and other crystals with few anions or none in our tests, it missed measured formation enthalpies by 0.05 eV per atom and volumes by 1.5% on average. Its competing phases and elements may have used one too. Put on one zero, their energies agreed within 0.13 meV per atom in nine of ten, but about one magnetic run in fifty ended in another state."}, "notes": ["A learned potential took the relaxation's first steps, and DFT finished it. No distortion of lower symmetry was looked for, except any that an order of spins or orbitals brings, so the crystal may be unstable against one.", "The values with spin–orbit coupling rest on a further run, with no atom moved. All the others leave it out.", "The hull is built from a list of measured and predicted phases of these elements, in the same method. Most of those were relaxed by a learned potential and then loosely by DFT, which in a few left the potential's cell as it was.", "In our tests the cohesive energies of 22 transition metals missed by 0.4 eV per atom on average, and a compound carries its elements' errors in proportion.", "The states at the Fermi level are averaged over about 0.1 eV.", "Our list of phases has no other structure of this formula, so none was compared.", "r²SCAN puts the magnetic metals Cr, Fe and Co too low in energy beside many of their compounds, so one that has been made can seem unstable, most of all where that element is among its competing phases. In our tests, the formation energies of CoSb, Co₂P, Zr₂Co, HfCo₂, FeGe, FeSi and Cr₃Si lay about 0.1 to 0.2 eV per atom above measured ones, but those of Pt's alloys with Cr or Fe (CrPt₃, FePt, FePt₃ and Fe₃Pt) lay about as far below."], "values": {"formation_energy_eV_per_atom": -0.607, "energy_above_hull_meV_per_atom": 0, "cohesive_energy_eV_per_atom": 6.81, "band_gap_eV": 0.0, "states_at_fermi_level_per_eV_per_atom": 0.38, "unenhanced_sommerfeld_coefficient_mJ_per_K2_per_mol_of_atoms": 0.89, "density_g_per_cm3": 11.56, "volume_Å3_per_atom": 13.71, "magnetic_order": "none", "formation_energy_with_spin_orbit_eV_per_atom": -0.612, "band_gap_with_spin_orbit_eV": 0.0, "states_at_fermi_level_with_spin_orbit_per_eV_per_atom": 0.37, "dimensions_of_bonding": 3, "is_polar": false, "nearest_neighbours_Å": {"Ta–C": 2.17, "Co–Al": 2.49}, "neighbours": {"Ta": "2 C at 2.17 Å (140° apart), 4 Al (2 at 2.76 and 2 at 2.96 Å), 2 Co at 2.96 Å and 8 Ta (4 at 3.05 and 4 at 3.09 Å)", "Co": "6 Al at 2.49 Å and 6 Ta at 2.96 Å [icosahedron]", "Al": "3 Co at 2.49 Å, 3 Al at 2.66 Å and 6 Ta (3 at 2.76 and 3 at 2.96 Å) [icosahedron]", "C": "6 Ta at 2.17 Å [CTa₆ octahedron]"}, "lowest_mixture_of_other_formulas": [{"formula": "Ta2C", "space_group": "P-3m1", "share_of_atoms": 0.429, "formation_energy_eV_per_atom": -0.698, "structure_is_from": "the Materials Project"}, {"formula": "Ta2CoAl3", "space_group": "P6_3/mmc", "share_of_atoms": 0.429, "formation_energy_eV_per_atom": -0.436, "structure_is_from": "OQMD"}, {"formula": "CoAl", "space_group": "Pm-3m", "share_of_atoms": 0.143, "formation_energy_eV_per_atom": -0.537, "structure_is_from": "the Materials Project"}], "energy_above_that_mixture_meV_per_atom": -44}, "structure": {"origin_choice": 2, "cell": {"a": 11.536}, "sites": [["Ta", "48f", 0.4359, 0.125, 0.125], ["Co", "16c", 0, 0, 0], ["Al", "32e", 0.2065, 0.2065, 0.2065], ["C", "16d", 0.5, 0.5, 0.5]], "relaxed_in": "r²SCAN", "before_relaxation": {"source": "a calculated one from the Materials Project", "space_group": "Fd-3m", "origin_choice": 2, "cell": {"a": 11.608}, "sites": [["Ta", "48f", 0.4361, 0.125, 0.125], ["Co", "16c", 0, 0, 0], ["Al", "32e", 0.2068, 0.2068, 0.2068], ["C", "16d", 0.5, 0.5, 0.5]]}}, "notes_on_the_results": {"notes": ["The formation energy is relative to bcc Ta, ferromagnetic fcc Co (lower in r²SCAN than its usual form), fcc Al and graphite.", "The relaxed crystal is itself among the listed phases, one from the Materials Project, and the Materials Project or the COD lists a sample in its space group.", "No lower state came from starting with parallel or opposed spins. The first, coarse run had moments, which died in the relaxation."]}, "run_times": {"relaxation_and_ground_state": ["The learned potential PET-OMat, first guess at the structure, which DFT may not use (28 atoms): 7 s on 4 vCPUs (Intel Xeon).", "r²SCAN single point, 7 runs (28 atoms): from 13 s (5×5×5 k-mesh, light settings) to 83 s (5×5×5 k-mesh, spin-polarised, light settings) on 4 vCPUs, summing to 4.4 min.", "r²SCAN single point, 3 runs (spin-polarised, light settings): from 14 s (28 atoms, 5×5×5 k-mesh) to 78 s (56 atoms, 64 k-points) on 16 vCPUs (AMD EPYC), summing to 2.5 min.", "r²SCAN relaxation (28 atoms, 5×5×5 k-mesh, spin-polarised, 5 steps): 55 s on 4 vCPUs (Intel Xeon 6975P-C).", "r²SCAN relaxation (28 atoms, 5×5×5 k-mesh, spin-polarised, 5 steps): 4 s on one H100 GPU.", "r²SCAN single point with band energies (28 atoms, 5×5×5 k-mesh, bands at 29 k-points): 3 s on one H100 GPU.", "r²SCAN single point with density of states (28 atoms, 4×4×4 k-mesh, 8×8×8 k-mesh for the density of states): 18 s on 4 vCPUs (AMD EPYC 9R45).", "r²SCAN+SOC single point with density of states (28 atoms, 4×4×4 k-mesh, 8×8×8 k-mesh for the density of states): 4 s on one H100 GPU.", "Together these used 63 vCPU-minutes and 11 s of an H100."]}}